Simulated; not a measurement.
{"step": "Ta(N(CH3)2)5(NH3)* → Ta(N(CH3)2)5* + NH3*", "face": "ε-TaN(10-11)", "about": "Part of a network of reactions for the thermal atomic layer deposition of TaN on itself. The slab was cut from the crystal at rev-vdW-DF2's lattice (a = 5.210, c = 2.913 Å), and is 9.2 Å thick, with its lowest 58% of atoms held and N outermost. In rev-vdW-DF2 it had the lowest surface energy of 12 endings with the film's own formula, of 4 low-index faces that aren't polar, each in its smallest cell. In rev-vdW-DF2's tests of this slab with Cl, CO and an adatom, a finer k-mesh than the energies' moved an energy of adsorption by up to 0.02 eV (0.7%), a wider cell (where the site was the same) by 0.006 eV (0.3%), and more held layers by 0.03 eV (1.1%), where the percentages are of those energies' mean size. Vibrations are taken on a rigid slab, so by the reduced mass the stretch of a bond to one of its N, other than H's, can be a quarter or more too low. The film is taken to be this form of the crystal, though it may grow in another, or be amorphous.", "method": "Plane-wave PAW DFT in our DFT code. rev-vdW-DF2 made the structures and vibrations, from starts that learned potentials proposed, and r²SCAN+rVV10, optB88-vdW and RPBE are single points on those structures. optB88-vdW is close kin to rev-vdW-DF2, so their agreement shows little, and RPBE has no dispersion, so it binds large fragments too weakly. A star marks what is adsorbed. Each fragment is alone in its cell on a clean face, where a film that grows is crowded and rough. Energies are electronic, with no zero-point energy unless they say so. The slab is Ta84N84, with its lowest 98 atoms held, in a cell of 1.96 nm² by 30 Å, with a dipole correction. Its k-mesh is 2×2 shifted for structures and 2×2 shifted for energies, which are extrapolated from a Gaussian smearing of 0.2 eV. Each energy had a search for lower electronic states. rev-vdW-DF2's also tested for a magnet, and the other methods have spin only where it found one. Wavenumbers are with the slab held still, so by the reduced mass the stretch of a bond to one of its atoms is too low, by up to about half where that atom is much the lighter. Reactants and products are each at their lowest found, and apart, from runs that aren't among those timed here. For a metal complex that any cycle doses, a whole silane, H2, O2, O3 and N2O, that is only among the forms in which it lands from the gas. Atoms count as bonded within 1.22 times the sum of their covalent radii plus 0.1 Å, and hollows of different stacking aren't told apart.", "search": "The learned potential PET-MAD began 18 scans and 40 guesses with the bonds half made, and refined the lowest, which it also tried at 24 other places. Another learned potential climbed from 32 copies of the lowest tops. DFT tried 2 of the lowest paths, and a lower one may exist. Moves between sites and conformers are taken to be faster than the step. One calculator jumped between all these structures, which is the likely cause of any warning on its trajectory's energy.", "known_errors": ["Against 15 barriers of small molecules on Ru, Rh, Ir and NiAl, derived from measurements (three are those of functionals that match molecular beams, one of them RPBE), the mean absolute error was 0.41 eV (46% of the mean size) in rev-vdW-DF2, 0.50 (55%) in r²SCAN+rVV10, 0.35 (39%) in optB88-vdW and 0.16 (18%) in RPBE. On average rev-vdW-DF2 put the 7 from the gas 0.56 eV (77%) too low, the 5 splittings on the surface 0.29 eV (31%) too low and the 3 recombinations 0.28 eV (22%) too high. In rev-vdW-DF2, 29 differences between them of over 0.2 eV (0.87 on average) were 58% off, and 86% had the right sign. So rev-vdW-DF2 missed our pass mark (0.2 eV and 25%, with differences under 50% off and 85% right in sign). RPBE met it. Trends between faces are barely tested. No measured case had a halogen, a precursor or a large ligand, or was on Mo or a silicide.", "In all 26 whole reactions that were checked against tabulated enthalpies (of metal halides, carbonyls and RuO₄), all four methods put the way from the gaseous precursor to the film too far uphill, by a mean 1.6 to 1.9 eV a molecule (47% to 57% of the mean size). Their spread doesn't show this error, and how it's shared among the steps is unknown.", "A random 162 steps were searched again on PET-MAD alone, about three times as hard and from another seed. In rev-vdW-DF2 its top was over 0.1 eV lower (about 14% of a typical barrier) in 24, and that much higher in 11. Only 10 of the lower ones were converged saddles that lead to the products, and those were at most 0.5 eV lower.", "As a test of the program alone, VASP made r²SCAN+rVV10 single points on the same structures for 1099 steps of smaller fragments without spin. Its barriers differed from our DFT code's by a mean 0.004 eV (0.6% of their mean size), and by at most 0.03."], "outcome": "The top is a saddle that was converged on DFT's forces, with a negative curvature along its mode. DFT relaxations from its two sides gave the structures before and after it. Those could stop at 0.05 eV/Å, so either may be a shelf and no true minimum.", "top_above_the_reactants_eV": {"rev-vdW-DF2": 0.19, "r²SCAN+rVV10": 0.06, "optB88-vdW": 0.21, "RPBE": 1.4, "range": "1.34 eV, 288% of their mean size (0.15 eV without RPBE)"}, "reaction_energy_eV": {"rev-vdW-DF2": -2.2, "r²SCAN+rVV10": -2.43, "optB88-vdW": -2.15, "RPBE": -1.05, "range": "1.38 eV, 70% of their mean size (0.28 eV without RPBE)", "signs": "agree"}, "rates": {"about": "By transition-state theory, at kT/h over the highest in free energy of the top and the two sides, with no tunnelling, diffusion or count of equivalent paths. Where two fragments meet, a constant is per site, and is to be multiplied by both coverages. The adsorbate's atoms vibrate harmonically on a rigid slab, with imaginary modes and those under 50 cm⁻¹ raised to that, which understates the entropy of what is loosely bound.", "°C": [200, 300, 400], "forward": {"rev-vdW-DF2_zero_point_change_to_the_top_eV": 0.04, "rev-vdW-DF2_prefactor_over_the_top_at_300_°C_per_s": "1.1e+11", "log10_rate_constant_per_s": {"rev-vdW-DF2": [8.6, 9.0, 9.2], "r²SCAN+rVV10": [10.0, 10.1, 10.3], "optB88-vdW": [8.3, 8.8, 9.1], "RPBE": [-4.3, -1.6, 0.2], "range": [14.3, 11.7, 10.1], "range_without_RPBE": [1.7, 1.3, 1.2]}}, "backward": {"rev-vdW-DF2_zero_point_change_to_the_top_eV": -0.03, "rev-vdW-DF2_prefactor_over_the_top_at_300_°C_per_s": "4.1e+12", "log10_rate_constant_per_s": {"rev-vdW-DF2": [-12.6, -8.2, -5.1], "r²SCAN+rVV10": [-13.6, -9.0, -5.8], "optB88-vdW": [-12.3, -7.9, -4.8], "RPBE": [-13.2, -8.7, -5.5], "range": [1.3, 1.1, 1.0], "range_without_RPBE": [1.3, 1.1, 1.0]}}}, "in_rev-vdW-DF2": {"apart": {"Ta(N(CH3)2)5(NH3)*": "H to 1 Ta (×2); C to 1 Ta; N to 1 Ta", "Ta(N(CH3)2)5*": "Ta to 1 N and 2 Ta; N to 1 Ta (×2); C to 1 Ta; H to 1 Ta", "NH3*": "N to 1 Ta"}, "along_the_path": {"before": {"eV_against_the_top_on_the_structures_mesh": -0.06, "parting_Ta1–N47_Å": 2.4, "bonded": "Ta to 1 N and 2 Ta; N to 1 Ta (×2); C to 1 Ta; H to 1 Ta"}, "top": {"eV_against_the_top_on_the_structures_mesh": 0.0, "parting_Ta1–N47_Å": 2.83, "bonded": "Ta to 1 N and 2 Ta; N to 1 Ta (×2); C to 1 Ta; H to 1 Ta"}, "after": {"eV_against_the_top_on_the_structures_mesh": -2.16, "parting_Ta1–N47_Å": 8.38, "bonded": "Ta to 1 N and 2 Ta; N to 1 Ta (×3); C to 1 Ta; H to 1 Ta"}}, "at_the_top": {"bonds_to_the_slab_Å": {"Ta1–N(s)": [2.33], "Ta1–Ta(s)": [3.39, 3.61], "N15–Ta(s)": [2.32], "C16–Ta(s)": [2.6], "H19–Ta(s)": [2.06], "N42–Ta(s)": [2.21]}, "own_bonds_Å": {"Ta1–N6": 2.05, "C2–N6": 1.46, "N6–C7": 1.46, "Ta1–N15": 2.4, "C11–N15": 1.48, "N15–C16": 1.46, "C16–H19": 1.17, "C20–H22": 1.15, "Ta1–N24": 2.09, "C20–N24": 1.44, "N24–C25": 1.45, "Ta1–N33": 2.11, "C29–N33": 1.46, "N33–C34": 1.46, "Ta1–N42": 2.31, "C38–N42": 1.49, "N42–C43": 1.49}, "bader_charge_e": -0.24, "bader_charges_e": {"Ta1": 2.48, "C2": 0.31, "N6": -1.1, "C7": 0.34, "C11": 0.28, "N15": -1.12, "C16": 0.19, "C20": 0.3, "N24": -1.09, "C25": 0.34, "C29": 0.33, "N33": -1.1, "C34": 0.33, "C38": 0.26, "N42": -1.17, "C43": 0.28, "N47": -1.01}, "work_function_eV": {"clean": 4.27, "with_it": 3.07}, "d_band_centre_of_the_bonded_atoms_when_clean_eV": 0.84, "largest_move_of_a_slab_atom_Å": 0.21, "wavenumbers_cm-1": "121i 41 57 63 76 82 90 107 121 131 137 141 150 165 172 189 196 200 204 211 216 226 233 239 249 261 272 278 282 287 290 295 306 315 315 334 341 350 358 363 387 392 395 411 423 432 449 482 486 511 531 537 556 604 871 903 913 928 944 982 1011 1016 1020 1024 1037 1047 1058 1070 1074 1084 1084 1090 1100 1103 1107 1115 1117 1119 1120 1121 1175 1196 1199 1201 1210 1297 1313 1363 1365 1368 1374 1375 1390 1392 1397 1403 1407 1411 1417 1422 1425 1430 1436 1442 1443 1444 1448 1451 1453 1454 1459 1468 1472 1482 1589 1596 1619 2142 2291 2837 2838 2847 2851 2854 2857 2861 2869 2878 2894 2899 2905 2914 2917 2932 2942 2975 2976 2977 2986 3023 3025 3052 3069 3071 3077 3080 3084 3356 3476 3482", "structure_Å": "Ta1 0.00 0.00 2.46; C2 2.47 -1.89 2.55; H3 2.31 -1.81 1.47; H4 2.38 -2.95 2.83; H5 3.52 -1.60 2.77; N6 1.52 -1.08 3.31; C7 1.98 -1.08 4.69; H8 2.95 -0.56 4.79; H9 2.16 -2.12 5.02; H10 1.26 -0.63 5.38; C11 3.19 1.02 2.02; H12 3.64 0.09 1.63; H13 3.19 0.92 3.12; H14 3.85 1.86 1.76; N15 1.83 1.22 1.49; C16 1.56 2.65 1.60; H17 0.52 2.86 1.31; H18 1.72 3.04 2.61; H19 2.40 3.20 1.00; C20 -2.57 1.33 2.21; H21 -2.74 0.25 2.27; H22 -2.78 1.60 1.11; H23 -3.32 1.83 2.85; N24 -1.22 1.69 2.55; C25 -1.21 3.10 2.92; H26 -1.90 3.30 3.77; H27 -1.58 3.72 2.08; H28 -0.22 3.47 3.19; C29 -0.93 -1.70 4.99; H30 -0.70 -1.52 6.06; H31 -0.17 -2.37 4.59; H32 -1.90 -2.25 4.99; N33 -1.00 -0.44 4.26; C34 -1.95 0.39 5.00; H35 -1.71 0.38 6.08; H36 -1.94 1.43 4.66; H37 -2.99 0.01 4.92; C38 -0.35 -3.22 2.06; H39 -0.94 -4.05 1.63; H40 -0.31 -3.38 3.14; H41 0.66 -3.25 1.65; N42 -1.02 -1.93 1.70; C43 -2.45 -2.11 2.08; H44 -2.59 -2.03 3.17; H45 -2.80 -3.10 1.74; H46 -3.09 -1.36 1.59; N47 1.01 1.69 4.49; H48 0.89 2.70 4.56; H49 1.96 1.48 4.82; H50 0.36 1.25 5.14; Ta(s) 1.59 0.60 -0.74; Ta(s) -0.71 -1.57 -0.46; N(s) -0.30 0.31 0.17; Ta(s) 1.39 4.08 -0.57"}}, "notes": ["Whatever has over nine atoms other than H is in a wider cell than the rest. Each energy is taken against its own cell's clean slab."], "run_times": ["a search for a fragment's poses with the learned potential PET-MAD (218 atoms): 3,337 s on 16 vCPUs (AMD EPYC).", "a search for a step's saddles with the learned potential PET-MAD (218 atoms): 5,695 s on 16 vCPUs (AMD EPYC).", "rev-vdW-DF2 search for a saddle and its ends in our DFT code, with the learned potential PET-MAD choosing the steps, 2 runs (218 atoms): 5,914 to 12,654 s each on 16 vCPUs (AMD EPYC, Intel Xeon).", "rev-vdW-DF2 relaxation of a slab in our DFT code (168 atoms): 202 s on 16 vCPUs (Intel Xeon).", "a run of our DFT code that needed more memory, 2 runs (168 to 218 atoms): 372 to 1,038 s each on 16 vCPUs (Intel Xeon).", "rev-vdW-DF2 single point on a slab in our DFT code, with a search for lower electronic states, 2 runs (168 to 218 atoms): 578 to 668 s each on 32 vCPUs (AMD EPYC, Intel Xeon).", "r²SCAN+rVV10 single point on a slab in our DFT code, with a search for lower electronic states, 2 runs (168 to 218 atoms): 951 to 952 s each on 16 vCPUs (AMD EPYC, Intel Xeon).", "optB88-vdW single point on a slab in our DFT code, with a search for lower electronic states, 2 runs (168 to 218 atoms): 178 to 265 s each on 16 vCPUs (AMD EPYC).", "RPBE single point on a slab in our DFT code, with a search for lower electronic states, 2 runs (168 to 218 atoms): 332 to 721 s each on 16 vCPUs (Intel Xeon).", "rev-vdW-DF2 single point on a slab in our DFT code, with a search for lower electronic states (168 atoms): 150 s on 16 vCPUs (AMD EPYC).", "searches for saddles and their ends with a learned potential, and not DFT (218 atoms): 45 s on one shared H100.", "rev-vdW-DF2 force constants of an adsorbate by finite differences in our DFT code, 9 runs (218 atoms): 3,527 to 8,467 s each on 16 vCPUs (AMD EPYC, Intel Xeon)."]}